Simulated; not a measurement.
{"material": "Cd₀.₁₂₅Mg₀.₈₇₅S₀.₉₃₇₅Se₀.₀₆₂₅/Al₀.₁₈₇₅Ga₀.₈₁₂₅As₀.₇₅P₀.₂₅ on GaAs(110)", "family": "junctions between semiconductors of different families", "design": {"substrate": "GaAs", "face": "110", "first": "Cd0.125Mg0.875S0.9375Se0.0625", "second": "Al0.1875Ga0.8125As0.75P0.25"}, "junction": "Cd₀.₁₂₅Mg₀.₈₇₅S₀.₉₃₇₅Se₀.₀₆₂₅/Al₀.₁₈₇₅Ga₀.₈₁₂₅As₀.₇₅P₀.₂₅ on GaAs(110)", "substrate": "GaAs", "face": "110", "method": "VASP. Each layer is strained to the substrate's lattice and relaxed in r²SCAN+rVV10. Its band edges are HSE06's, plus the shift that spin–orbit coupling gives the valence edge in r²SCAN. A superlattice of the two, relaxed in r²SCAN, lines them up. An alloy's conduction edge is the centre of its lowest unfolded valley. Its valence edge comes from the centre of its cell's three top levels, split again by the standard three-band formula, with its parents' calculated splitting under this strain and the cell's own strength of spin–orbit coupling.", "check_against_measurements": {"summary": "Against 14 measured junctions between families, the barrier for holes missed by 0.38 eV on average and by up to 0.75. Ten have germanium or its tin alloy as one side, six of them from one laboratory, and all ten steps came out too large in size. Only two join a III–V to a II–VI, and both came out about 0.2 eV too small. The other two, with silicon and copper chloride, came out 0.6 eV too small, and silicon-rich layers were left out of these rules after that was seen. Ten were measured on (001), where the offset depends on the interface's make-up, and all were calculated on (110). Barriers for electrons missed by 0.34 on average, their changes were no better than predicting none, and the gaps weren't scored.", "properties": {"barrier for holes": {"bar": "missed, with values 0.38 eV off on average against a bar of 0.34, though its error in a change is 0.17 where predicting no change has 0.49", "least_change_taken_as_resolved": "0.65 eV"}}, "failed": {"barrier for electrons": "an error in a change of 0.34 eV, against a bar of 0.17 and 0.33 for predicting no change"}}, "limits": "The atoms are at rest and the interfaces abrupt. Each layer is taken as coherent and uniform, whether or not it could be grown so. This method's gaps are mostly too small, by up to about 0.3 eV in cubic III–V compounds, 0.5 in cubic II–VI ones and 0.9 in ZnO, so it can close a narrow gap that is really open. Real interfaces between families mix and dope each other, which is left out. Against the centre of the top levels in cells of 256 atoms, in r²SCAN without spin–orbit coupling, an alloy's valence edge was mostly within 0.04 eV, but up to 0.12 too low in alloys of very unlike anions, whose highest, partly localised level lay up to 0.18 above it. The small cell also mixes the valleys, so the conduction edge can lie 0.3 eV above the cell's lowest level, and is then uncertain by about 0.1.", "definition": "A barrier is the step in energy that a carrier meets in passing from the first layer into the second, as the mean of the superlattice's two interfaces. For electrons it is the second layer's conduction edge less the first's, and for holes the first layer's valence edge less the second's.", "barriers_eV": {"HSE06": {"electrons": -0.131, "holes": -2.102}, "HSE06 with spin–orbit coupling": {"electrons": -0.131, "holes": -2.14}}, "alignment_as_calculated": "of type I, with both carriers in the second layer, though its smaller barrier is near enough to zero for the method's error to change the type", "first_layer": {"material": "Cd0.125Mg0.875S0.9375Se0.0625", "cell": "one special quasirandom structure of 32 atoms", "unstrained_a_by_Vegards_law_A": 5.692, "mean_strain_in_plane_percent": -0.72, "strain_along_growth_axis_percent": 0.73, "mean_tensile_stress_in_plane_GPa": -0.7, "mean_bond_lengths_A": {"Cd–S": 2.53, "Mg–S": 2.444, "Mg–Se": 2.527}, "band_gap_eV": {"HSE06": 3.988, "HSE06 with spin–orbit coupling": 3.962}, "HSE06_valleys_above_conduction_edge_eV": {"Γ": [0.0], "X": [0.64, 0.65, 0.61], "Δ": [0.83, 0.83, 0.8], "L": [1.76, 1.78, 1.7, 1.72]}, "splitting_of_top_two_valence_bands_from_its_parents_under_this_strain_eV": 0.044, "small_cells_own_highest_level_above_the_valence_edge_eV": 0.007, "structure_before_relaxing": {"cell_A": [[7.992, 0.0, 0.0], [0.0, 11.302, 0.0], [0.0, 0.0, 8.085]], "symbols": ["Mg", "S", "Mg", "S", "Mg", "S", "Cd", "S", "Cd", "S", "Mg", "S", "Mg", "S", "Mg", "Se", "Mg", "S", "Mg", "S", "Mg", "S", "Mg", "S", "Mg", "S", "Mg", "S", "Mg", "S", "Mg", "S"], "positions_A": [[0.0, 0.0, 1.011], [0.0, 1.413, 3.032], [1.998, 2.826, 3.032], [1.998, 4.238, 1.011], [0.0, 0.0, 5.053], [0.0, 1.413, 7.074], [1.998, 2.826, 7.074], [1.998, 4.238, 5.053], [0.0, 5.651, 1.011], [0.0, 7.064, 3.032], [1.998, 8.476, 3.032], [1.998, 9.889, 1.011], [0.0, 5.651, 5.053], [0.0, 7.064, 7.074], [1.998, 8.476, 7.074], [1.998, 9.889, 5.053], [3.996, 0.0, 1.011], [3.996, 1.413, 3.032], [5.994, 2.826, 3.032], [5.994, 4.238, 1.011], [3.996, 0.0, 5.053], [3.996, 1.413, 7.074], [5.994, 2.826, 7.074], [5.994, 4.238, 5.053], [3.996, 5.651, 1.011], [3.996, 7.064, 3.032], [5.994, 8.476, 3.032], [5.994, 9.889, 1.011], [3.996, 5.651, 5.053], [3.996, 7.064, 7.074], [5.994, 8.476, 7.074], [5.994, 9.889, 5.053]]}, "structure_after_relaxing": {"cell_A": [[7.992, 0.0, 0.0], [0.0, 11.302, 0.0], [0.0, 0.0, 8.109]], "symbols": ["Mg", "S", "Mg", "S", "Mg", "S", "Cd", "S", "Cd", "S", "Mg", "S", "Mg", "S", "Mg", "Se", "Mg", "S", "Mg", "S", "Mg", "S", "Mg", "S", "Mg", "S", "Mg", "S", "Mg", "S", "Mg", "S"], "positions_A": [[-0.005, -0.013, 1.035], [-0.016, 1.423, 3.03], [2.0, 2.806, 3.066], [2.055, 4.222, 1.081], [-0.063, 0.045, 5.05], [-0.068, 1.363, 7.11], [2.01, 2.81, 7.086], [2.001, 4.28, 5.014], [-0.024, 5.652, 1.013], [-0.016, 7.1, 3.088], [2.004, 8.445, 2.994], [1.998, 9.88, 1.019], [-0.004, 5.67, 5.058], [-0.013, 7.092, 7.042], [2.006, 8.445, 7.147], [2.002, 9.892, 5.069], [4.001, -0.013, 1.037], [4.009, 1.414, 3.035], [5.989, 2.85, 3.054], [5.921, 4.18, 1.014], [4.06, 0.043, 5.048], [4.075, 1.348, 7.106], [5.992, 2.848, 7.085], [5.994, 4.244, 5.07], [4.003, 5.674, 1.024], [4.013, 7.059, 3.033], [5.988, 8.499, 3.031], [5.995, 9.869, 1.011], [4.003, 5.679, 5.057], [4.011, 7.045, 7.102], [5.987, 8.504, 7.08], [5.992, 9.875, 5.051]]}}, "second_layer": {"material": "Al0.1875Ga0.8125As0.75P0.25", "cell": "one special quasirandom structure of 32 atoms", "unstrained_a_by_Vegards_law_A": 5.6, "mean_strain_in_plane_percent": 0.91, "strain_along_growth_axis_percent": -0.44, "mean_tensile_stress_in_plane_GPa": 1.6, "mean_bond_lengths_A": {"Al–As": 2.452, "Al–P": 2.386, "Ga–As": 2.452, "Ga–P": 2.389}, "band_gap_eV": {"HSE06": 1.755, "HSE06 with spin–orbit coupling": 1.692}, "HSE06_valleys_above_conduction_edge_eV": {"Γ": [0.0], "L": [0.14, 0.14, 0.25, 0.27], "Δ": [0.26, 0.26, 0.28], "X": [0.26, 0.27, 0.27]}, "splitting_of_top_two_valence_bands_from_its_parents_under_this_strain_eV": 0.073, "small_cells_own_highest_level_above_the_valence_edge_eV": 0.005, "structure_before_relaxing": {"cell_A": [[7.992, 0.0, 0.0], [0.0, 11.302, 0.0], [0.0, 0.0, 7.877]], "symbols": ["Ga", "As", "Al", "As", "Ga", "P", "Al", "P", "Ga", "As", "Al", "As", "Ga", "P", "Ga", "As", "Ga", "As", "Ga", "As", "Ga", "As", "Ga", "As", "Ga", "As", "Ga", "As", "Ga", "P", "Ga", "As"], "positions_A": [[0.0, 0.0, 0.985], [0.0, 1.413, 2.954], [1.998, 2.826, 2.954], [1.998, 4.238, 0.985], [0.0, 0.0, 4.923], [0.0, 1.413, 6.892], [1.998, 2.826, 6.892], [1.998, 4.238, 4.923], [0.0, 5.651, 0.985], [0.0, 7.064, 2.954], [1.998, 8.476, 2.954], [1.998, 9.889, 0.985], [0.0, 5.651, 4.923], [0.0, 7.064, 6.892], [1.998, 8.476, 6.892], [1.998, 9.889, 4.923], [3.996, 0.0, 0.985], [3.996, 1.413, 2.954], [5.994, 2.826, 2.954], [5.994, 4.238, 0.985], [3.996, 0.0, 4.923], [3.996, 1.413, 6.892], [5.994, 2.826, 6.892], [5.994, 4.238, 4.923], [3.996, 5.651, 0.985], [3.996, 7.064, 2.954], [5.994, 8.476, 2.954], [5.994, 9.889, 0.985], [3.996, 5.651, 4.923], [3.996, 7.064, 6.892], [5.994, 8.476, 6.892], [5.994, 9.889, 4.923]]}, "structure_after_relaxing": {"cell_A": [[7.992, 0.0, 0.0], [0.0, 11.302, 0.0], [0.0, 0.0, 7.885]], "symbols": ["Ga", "As", "Al", "As", "Ga", "P", "Al", "P", "Ga", "As", "Al", "As", "Ga", "P", "Ga", "As", "Ga", "As", "Ga", "As", "Ga", "As", "Ga", "As", "Ga", "As", "Ga", "As", "Ga", "P", "Ga", "As"], "positions_A": [[0.004, 0.029, 0.934], [0.011, 1.43, 2.963], [1.996, 2.886, 3.005], [1.992, 4.251, 0.965], [-0.003, 0.021, 4.978], [0.008, 1.429, 6.892], [1.951, 2.827, 6.855], [1.99, 4.258, 4.953], [0.002, 5.681, 0.94], [0.007, 7.057, 2.964], [1.992, 8.481, 2.956], [1.99, 9.883, 0.964], [0.039, 5.648, 4.975], [0.007, 7.057, 6.893], [1.998, 8.401, 6.898], [1.989, 9.883, 4.949], [3.993, -0.007, 0.975], [3.985, 1.429, 2.964], [5.995, 2.838, 2.958], [6.001, 4.252, 0.962], [4.0, -0.017, 4.939], [3.988, 1.435, 6.892], [6.038, 2.783, 6.897], [6.001, 4.253, 4.951], [3.995, 5.672, 0.933], [3.99, 7.056, 2.964], [6.0, 8.471, 2.962], [6.002, 9.879, 0.961], [3.957, 5.638, 4.982], [3.989, 7.057, 6.892], [5.994, 8.389, 6.891], [6.002, 9.879, 4.951]]}}, "superlattice_before_relaxing": {"cell_A": [[7.992, 0.0, 0.0], [0.0, 11.302, 0.0], [0.0, 0.0, 31.987]], "symbols": ["Mg", "S", "Mg", "S", "Mg", "S", "Cd", "S", "Cd", "S", "Mg", "S", "Mg", "S", "Mg", "Se", "Mg", "S", "Mg", "S", "Mg", "S", "Mg", "S", "Mg", "S", "Mg", "S", "Mg", "S", "Mg", "S", "Mg", "S", "Mg", "S", "Mg", "S", "Cd", "S", "Cd", "S", "Mg", "S", "Mg", "S", "Mg", "Se", "Mg", "S", "Mg", "S", "Mg", "S", "Mg", "S", "Mg", "S", "Mg", "S", "Mg", "S", "Mg", "S", "Ga", "As", "Al", "As", "Ga", "P", "Al", "P", "Ga", "As", "Al", "As", "Ga", "P", "Ga", "As", "Ga", "As", "Ga", "As", "Ga", "As", "Ga", "As", "Ga", "As", "Ga", "As", "Ga", "P", "Ga", "As", "Ga", "As", "Al", "As", "Ga", "P", "Al", "P", "Ga", "As", "Al", "As", "Ga", "P", "Ga", "As", "Ga", "As", "Ga", "As", "Ga", "As", "Ga", "As", "Ga", "As", "Ga", "As", "Ga", "P", "Ga", "As"], "positions_A": [[7.987, 11.289, 1.035], [7.976, 1.423, 3.03], [2.0, 2.806, 3.066], [2.055, 4.222, 1.081], [7.929, 0.045, 5.05], [7.924, 1.363, 7.11], [2.01, 2.81, 7.086], [2.001, 4.28, 5.014], [7.967, 5.652, 1.013], [7.976, 7.1, 3.088], [2.004, 8.445, 2.994], [1.998, 9.88, 1.019], [7.987, 5.67, 5.058], [7.979, 7.092, 7.042], [2.006, 8.445, 7.147], [2.002, 9.892, 5.069], [4.001, 11.289, 1.037], [4.009, 1.414, 3.035], [5.989, 2.85, 3.054], [5.921, 4.18, 1.014], [4.06, 0.043, 5.048], [4.075, 1.348, 7.106], [5.992, 2.848, 7.085], [5.994, 4.244, 5.07], [4.003, 5.674, 1.024], [4.013, 7.059, 3.033], [5.988, 8.499, 3.031], [5.995, 9.869, 1.011], [4.003, 5.679, 5.057], [4.011, 7.045, 7.102], [5.987, 8.504, 7.08], [5.992, 9.875, 5.051], [7.987, 11.289, 9.144], [7.976, 1.423, 11.139], [2.0, 2.806, 11.174], [2.055, 4.222, 9.189], [7.929, 0.045, 13.158], [7.924, 1.363, 15.218], [2.01, 2.81, 15.195], [2.001, 4.28, 13.123], [7.967, 5.652, 9.122], [7.976, 7.1, 11.197], [2.004, 8.445, 11.103], [1.998, 9.88, 9.127], [7.987, 5.67, 13.167], [7.979, 7.092, 15.15], [2.006, 8.445, 15.255], [2.002, 9.892, 13.178], [4.001, 11.289, 9.145], [4.009, 1.414, 11.143], [5.989, 2.85, 11.162], [5.921, 4.18, 9.122], [4.06, 0.043, 13.157], [4.075, 1.348, 15.215], [5.992, 2.848, 15.193], [5.994, 4.244, 13.178], [4.003, 5.674, 9.132], [4.013, 7.059, 11.142], [5.988, 8.499, 11.14], [5.995, 9.869, 9.12], [4.003, 5.679, 13.166], [4.011, 7.045, 15.211], [5.987, 8.504, 15.189], [5.992, 9.875, 13.159], [0.004, 0.029, 17.151], [0.011, 1.43, 19.18], [1.996, 2.886, 19.222], [1.992, 4.251, 17.182], [7.988, 0.021, 21.195], [0.008, 1.429, 23.109], [1.951, 2.827, 23.073], [1.99, 4.258, 21.17], [0.002, 5.681, 17.157], [0.007, 7.057, 19.181], [1.992, 8.481, 19.174], [1.99, 9.883, 17.181], [0.039, 5.648, 21.192], [0.007, 7.057, 23.11], [1.998, 8.401, 23.116], [1.989, 9.883, 21.166], [3.993, 11.295, 17.192], [3.985, 1.429, 19.181], [5.995, 2.838, 19.176], [6.001, 4.252, 17.179], [4.0, 11.285, 21.156], [3.988, 1.435, 23.11], [6.038, 2.783, 23.114], [6.001, 4.253, 21.168], [3.995, 5.672, 17.15], [3.99, 7.056, 19.181], [6.0, 8.471, 19.18], [6.002, 9.879, 17.178], [3.957, 5.638, 21.199], [3.989, 7.057, 23.109], [5.994, 8.389, 23.108], [6.002, 9.879, 21.168], [0.004, 0.029, 25.036], [0.011, 1.43, 27.065], [1.996, 2.886, 27.107], [1.992, 4.251, 25.067], [7.988, 0.021, 29.08], [0.008, 1.429, 30.994], [1.951, 2.827, 30.957], [1.99, 4.258, 29.055], [0.002, 5.681, 25.042], [0.007, 7.057, 27.066], [1.992, 8.481, 27.058], [1.99, 9.883, 25.066], [0.039, 5.648, 29.077], [0.007, 7.057, 30.995], [1.998, 8.401, 31.0], [1.989, 9.883, 29.051], [3.993, 11.295, 25.077], [3.985, 1.429, 27.066], [5.995, 2.838, 27.06], [6.001, 4.252, 25.064], [4.0, 11.285, 29.041], [3.988, 1.435, 30.994], [6.038, 2.783, 30.999], [6.001, 4.253, 29.053], [3.995, 5.672, 25.035], [3.99, 7.056, 27.066], [6.0, 8.471, 27.064], [6.002, 9.879, 25.063], [3.957, 5.638, 29.084], [3.989, 7.057, 30.994], [5.994, 8.389, 30.993], [6.002, 9.879, 29.053]]}, "superlattice_after_relaxing": {"cell_A": [[7.992, 0.0, 0.0], [0.0, 11.302, 0.0], [0.0, 0.0, 31.987]], "symbols": ["Mg", "S", "Mg", "S", "Mg", "S", "Cd", "S", "Cd", "S", "Mg", "S", "Mg", "S", "Mg", "Se", "Mg", "S", "Mg", "S", "Mg", "S", "Mg", "S", "Mg", "S", "Mg", "S", "Mg", "S", "Mg", "S", "Mg", "S", "Mg", "S", "Mg", "S", "Cd", "S", "Cd", "S", "Mg", "S", "Mg", "S", "Mg", "Se", "Mg", "S", "Mg", "S", "Mg", "S", "Mg", "S", "Mg", "S", "Mg", "S", "Mg", "S", "Mg", "S", "Ga", "As", "Al", "As", "Ga", "P", "Al", "P", "Ga", "As", "Al", "As", "Ga", "P", "Ga", "As", "Ga", "As", "Ga", "As", "Ga", "As", "Ga", "As", "Ga", "As", "Ga", "As", "Ga", "P", "Ga", "As", "Ga", "As", "Al", "As", "Ga", "P", "Al", "P", "Ga", "As", "Al", "As", "Ga", "P", "Ga", "As", "Ga", "As", "Ga", "As", "Ga", "As", "Ga", "As", "Ga", "As", "Ga", "As", "Ga", "P", "Ga", "As"], "positions_A": [[7.99, 11.224, 0.986], [7.981, 1.268, 3.042], [1.998, 2.653, 3.0], [2.028, 4.089, 0.981], [7.928, -0.116, 5.052], [7.923, 1.209, 7.095], [2.006, 2.664, 7.035], [2.002, 4.123, 4.953], [7.971, 5.656, 0.918], [7.975, 6.939, 3.117], [2.004, 8.263, 2.964], [1.986, 9.746, 1.0], [7.981, 5.495, 5.066], [7.979, 6.934, 7.037], [2.009, 8.288, 7.116], [2.006, 9.733, 5.031], [4.001, 11.17, 1.059], [4.01, 1.271, 3.069], [5.997, 2.685, 3.034], [5.961, 4.08, 1.018], [4.063, -0.11, 5.068], [4.071, 1.199, 7.107], [5.991, 2.683, 7.066], [5.992, 4.075, 5.054], [4.01, 5.56, 0.99], [4.014, 6.888, 3.04], [5.989, 8.325, 3.028], [6.008, 9.737, 1.002], [4.009, 5.511, 5.061], [4.009, 6.885, 7.09], [5.982, 8.34, 7.061], [5.989, 9.719, 5.035], [7.983, 11.137, 9.119], [7.981, 1.26, 11.121], [2.001, 2.649, 11.121], [2.058, 4.069, 9.144], [7.934, -0.108, 13.155], [7.938, 1.27, 15.192], [1.999, 2.804, 15.233], [1.997, 4.135, 13.046], [7.97, 5.507, 9.132], [7.971, 6.954, 11.211], [2.009, 8.282, 11.045], [1.997, 9.729, 9.085], [7.984, 5.497, 13.171], [7.974, 6.921, 15.197], [1.998, 8.315, 15.212], [1.999, 9.73, 13.115], [4.003, 11.134, 9.129], [4.003, 1.247, 11.133], [5.986, 2.668, 11.105], [5.928, 4.022, 9.089], [4.051, -0.11, 13.163], [4.05, 1.274, 15.187], [5.995, 2.743, 15.13], [5.992, 4.089, 13.093], [4.012, 5.509, 9.11], [4.014, 6.898, 11.119], [5.979, 8.345, 11.105], [5.993, 9.715, 9.089], [4.001, 5.505, 13.141], [4.013, 6.918, 15.183], [5.993, 8.381, 15.132], [5.99, 9.737, 13.104], [-0.008, 0.07, 17.254], [0.009, 1.594, 19.188], [1.996, 3.04, 19.268], [1.998, 4.403, 17.256], [7.989, 0.178, 21.207], [0.01, 1.586, 23.125], [1.953, 2.987, 23.113], [1.99, 4.415, 21.211], [-0.031, 5.734, 17.262], [0.008, 7.235, 19.185], [1.996, 8.668, 19.172], [2.0, 10.008, 17.154], [0.042, 5.809, 21.196], [0.007, 7.216, 23.117], [1.998, 8.562, 23.141], [1.989, 10.037, 21.187], [4.004, 11.379, 17.243], [3.986, 1.595, 19.17], [5.994, 3.004, 19.192], [5.993, 4.33, 17.155], [3.998, 11.441, 21.152], [3.988, 1.592, 23.112], [6.042, 2.941, 23.139], [6.003, 4.412, 21.19], [4.027, 5.738, 17.262], [3.989, 7.233, 19.199], [5.997, 8.646, 19.194], [5.992, 9.982, 17.163], [3.955, 5.795, 21.213], [3.989, 7.214, 23.125], [5.994, 8.548, 23.136], [6.002, 10.038, 21.194], [0.004, 0.188, 25.054], [0.012, 1.587, 27.083], [1.997, 3.043, 27.151], [1.991, 4.408, 25.108], [7.992, 0.202, 29.113], [0.02, 1.556, 31.039], [1.964, 2.918, 30.978], [1.995, 4.409, 29.112], [0.0, 5.837, 25.046], [0.008, 7.211, 27.066], [1.993, 8.638, 27.093], [1.99, 10.042, 25.097], [0.044, 5.796, 29.068], [0.01, 7.22, 30.951], [2.018, 8.497, 30.963], [1.992, 10.057, 29.086], [3.994, 11.454, 25.084], [3.984, 1.587, 27.078], [5.995, 2.995, 27.107], [6.002, 4.406, 25.098], [3.996, 11.468, 29.069], [3.972, 1.521, 31.069], [6.024, 2.829, 30.983], [5.996, 4.41, 29.114], [3.996, 5.827, 25.05], [3.99, 7.212, 27.079], [6.002, 8.628, 27.108], [6.002, 10.035, 25.098], [3.952, 5.803, 29.099], [3.986, 7.166, 31.03], [5.974, 8.474, 30.956], [5.999, 10.058, 29.096]]}, "run_times": ["r²SCAN+rVV10 relaxation of a strained layer in VASP, 2 runs (32 atoms): 1,035 to 2,235 s each on 16 vCPUs (AMD EPYC, Intel Xeon).", "r²SCAN and HSE06 levels of a strained layer in VASP, 2 runs (32 atoms): 1,118 to 2,049 s each on 16 vCPUs (AMD EPYC).", "r²SCAN levels of a strained layer, without and with spin–orbit coupling, in VASP, 2 runs (32 atoms): 525 to 603 s each on 16 vCPUs (AMD EPYC, Intel Xeon).", "r²SCAN relaxation of the superlattice in VASP (128 atoms): 4,068 s on 60 vCPUs (Intel Xeon)."]}